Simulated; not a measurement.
{"formula": "CaYAl3O7", "space_group": "P2_1", "property": "second-order optical susceptibility", "method": {"name": "r²SCAN perturbation theory to third order, for the electrons at low frequency with the ions held", "program": "The DFT code, with our own scripts for the figures over directions", "known_error": "In our tests on 17 crystals with gaps over 1.5 eV in r²SCAN, a main entry was typically 15% from the one measured with infrared light and at worst 3 times it, in NaNO₂, and small entries were far rougher."}, "notes": ["The response has local fields but no excitons, and keeps r²SCAN's own gap, which is about 5.0 eV on its k-mesh, though a mesh can miss the band edges.", "d is half of χ⁽²⁾, in Voigt's notation with x, y and z along a, b and c. Symmetry, and Kleinman's at low frequency, gives the entries that aren't listed, and all change sign in the inverted crystal.", "A powder's d is Kurtz and Perry's root mean square over orientations, which ignores phase matching. The largest d is a size, without its sign.", "Miller's ratio is the powder's d over the cube of the mean linear susceptibility.", "The remaining notes are on the crystal's structure and ground state.", "The gap in r²SCAN is typically 20 to 30% too narrow, by our tests."], "caution": "The crystal's structure or ground state is in some doubt; see the notes after the results.", "structure": {"cell": {"a": 5.044, "b": 7.675, "c": 7.693, "beta": 90.68}, "sites": [["Ca", "2a", 0.0224, 0, 0.0817], ["Y", "2a", 0.0063, 0.6798, 0.4053], ["Al", "2a", 0.4621, 0.1967, 0.8902], ["Al", "2a", 0.4545, 0.4851, 0.6027], ["Al", "2a", 0.5007, 0.8398, 0.7414], ["O", "2a", 0.2028, 0.9839, 0.4044], ["O", "2a", 0.1964, 0.6991, 0.1276], ["O", "2a", 0.2769, 0.4216, 0.4126], ["O", "2a", 0.2976, 0.0064, 0.8197], ["O", "2a", 0.3068, 0.3491, 0.7543], ["O", "2a", 0.3019, 0.6874, 0.6325], ["O", "2a", 0.3246, 0.2351, 0.093]], "relaxed_in": "r²SCAN", "starting_structure": "a calculated one from the Materials Project"}, "values": {"powder_d_pm_per_V": 0.27, "largest_d_with_pump_and_harmonic_polarised_alike_pm_per_V": 0.39, "light_polarised_for_that_d": "at θ = 60° from z and φ = 55° from x", "d_pm_per_V": {"d14": 0.29, "d22": 0.28, "d23": -0.02, "d16": -0.01}, "refractive_indices_for_light_polarised": {"at θ = 83° from z and φ = 180° from x": 1.745, "along b": 1.756, "at θ = 7° from z and φ = 0° from x": 1.757}, "miller_ratio_pm_per_V": 0.03}, "ground_state": {"method": "r²SCAN", "program": "dft", "energy_above_hull_meV_per_atom": 30, "magnetic_order": "none"}, "notes_on_the_results": {"notes": ["The remaining notes are on the crystal's structure and ground state.", "Learned potentials relaxed some other structures of this formula and put them higher, and DFT didn't calculate them, so one may still be lower."]}, "run_times": {"this_property": ["r²SCAN DFPT Raman tensors and χ⁽²⁾ with their ground state (24 atoms, 12 k-points, 36-point k-mesh for the density and further k-points of its own for the field's response): 71 s on 16 vCPUs (AMD EPYC)."]}}